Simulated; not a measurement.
{"formula": "CaMg3Ga4", "space_group": "P4/mmm", "property": "relaxed structure and formation energy", "method": {"name": "r²SCAN", "program": "dft", "known_error": "On alloys and other crystals with few anions or none in our tests, it missed measured formation enthalpies by 0.05 eV per atom and volumes by 1.5% on average. Its competing phases and elements may have used any of our builds. Put on one zero, their energies agreed within 0.13 meV per atom in nine of ten, but about one magnetic run in fifty ended in another state."}, "notes": ["A learned potential took the relaxation's first steps, and DFT finished it. No distortion of lower symmetry was looked for, except any that an order of spins or orbitals brings, so the crystal may be unstable against one.", "The hull is built from a list of measured and predicted phases of these elements, in the same method. Most of those were relaxed by a learned potential and then loosely by DFT, which in a few left the potential's cell as it was.", "The states at the Fermi level are averaged over about 0.1 eV.", "A label such as Mg1 counts that element's sites, in the structure's order.", "The formation energy is relative to fcc Ca, hcp Mg and α-Ga.", "Our list of phases has no other structure of this formula, so none was compared."], "structure": {"cell": {"a": 4.777, "c": 6.967}, "sites": [["Ca", "1a", 0, 0, 0], ["Mg", "1b", 0, 0, 0.5], ["Mg", "1c", 0.5, 0.5, 0], ["Mg", "1d", 0.5, 0.5, 0.5], ["Ga", "4i", 0, 0.5, 0.2735]], "relaxed_in": "r²SCAN", "before_relaxation": {"source": "a calculated one from the Alexandria database", "space_group": "P4/mmm", "cell": {"a": 4.806, "c": 7.124}, "sites": [["Ca", "1a", 0, 0, 0], ["Mg", "1b", 0, 0, 0.5], ["Mg", "1c", 0.5, 0.5, 0], ["Mg", "1d", 0.5, 0.5, 0.5], ["Ga", "4i", 0, 0.5, 0.2697]]}}, "values": {"formation_energy_eV_per_atom": -0.231, "energy_above_hull_meV_per_atom": 102, "cohesive_energy_eV_per_atom": 2.55, "band_gap_eV": 0.0, "states_at_fermi_level_per_eV_per_atom": 0.32, "unenhanced_sommerfeld_coefficient_mJ_per_K2_per_mol_of_atoms": 0.76, "density_g_per_cm3": 4.09, "volume_Å3_per_atom": 19.87, "magnetic_order": "none", "dimensions_of_bonding": 3, "is_polar": false, "nearest_neighbours_Å": {"Mg–Ga": 2.86, "Ca–Ga": 3.06}, "neighbours": {"Ca": "8 Ga at 3.06 Å and 6 Mg (4 at 3.38 and 2 at 3.48 Å)", "Mg1": "8 Ga at 2.86 Å, 4 Mg at 3.38 Å and 2 Ca at 3.48 Å", "Mg2": "8 Ga at 3.06 Å, 4 Ca at 3.38 Å and 2 Mg at 3.48 Å", "Mg3": "8 Ga at 2.86 Å and 6 Mg (4 at 3.38 and 2 at 3.48 Å)", "Ga": "6 Mg (4 at 2.86 and 2 at 3.06 Å), 2 Ca at 3.06 Å and 1 Ga at 3.16 Å"}, "lowest_mixture_of_other_formulas": [{"formula": "CaMgGa3", "space_group": "I-4m2", "share_of_atoms": 0.625, "formation_energy_eV_per_atom": -0.44, "structure_is_from": "OQMD"}, {"formula": "Mg2Ga", "space_group": "P-62c", "share_of_atoms": 0.375, "formation_energy_eV_per_atom": -0.154, "structure_is_from": "the Materials Project"}], "energy_above_that_mixture_meV_per_atom": 102}, "notes_on_the_results": {"notes": ["No moments survive from a start with parallel spins."]}, "run_times": {"relaxation_and_ground_state": ["The learned potential PET-MAD, first guess at the structure, which DFT may not use (8 atoms): 13 s on 4 vCPUs (Intel Xeon).", "r²SCAN single point, 4 runs (8 atoms): from 8 s (64 k-points, spin-polarised) to 13 s (576 k-points) on 4 vCPUs (AMD EPYC), summing to 39 s.", "r²SCAN relaxation (8 atoms, 256 k-points, 10 steps): 26 s on 4 vCPUs (AMD EPYC).", "r²SCAN relaxation (8 atoms, 576 k-points, 5 steps): 7 s on 16 vCPUs (AMD EPYC).", "r²SCAN single point with band energies (8 atoms, 256 k-points, bands at 149 k-points): 15 s on 4 vCPUs (AMD EPYC).", "Together these used 8.1 vCPU-minutes."]}}